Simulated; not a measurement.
{"material": "amorphous Sc₀.₉Y₀.₁O₁.₅ on 4H-SiC", "family": "amorphous insulators on GaN and silicon carbide", "design": {"channel": "4H-SiC", "host": "Sc", "guest": "Y", "share": 0.1, "nitrogen": 0}, "what": "one periodic stack of partly crystallised Sc₀.₉Y₀.₁O₁.₅ and 4H-SiC(0001), with two interfaces", "formula": "Sc36Y4C120H24O72Si120", "method": "Quenched from the melt with the learned potential PET-MAD, and partly relaxed in r²SCAN with the channel's inner planes held. The barriers use this stack's line-up, HSE06 edges for the channel, and dielectric-dependent PBE0 edges for the vibrating glass. The channel is two mirrored halves, whose backs are capped with hydrogen and face each other across a gap.", "check_against_measurements": {"summary": "Barriers for holes were compared with 18 photoemission values from three groups, mostly of simple oxides on GaN. A change of insulator within one group's values was 0.63 eV off, against 1.03 eV for predicting no change, but among the metal oxides alone it was hardly better than predicting no change. Barriers for electrons failed the same check (1.6 eV off, no better than no change), and oxynitrides, the interface's own dipole and the other properties are unchecked.", "properties": {"barrier for holes": {"bar": "missed, with an error in a change of 0.63 eV, where 0.5 was allowed and predicting no change gives 1.03", "least_change_taken_as_resolved": "0.65 eV"}}, "failed": {"barrier for electrons": "an error in a change of 1.63 eV, against a bar of 0.50 and 1.60 for predicting no change"}}, "known_limit": "Against 12 measured cases on GaN and SiC, ten of this method's conduction edges were within about 0.8 eV, as often high as low. MgO's was about 3 eV too low, and that of an oxide of Al and Ti 1.5 eV too high. So a change in the barrier for electrons between insulators was no better than predicting none.", "caveats": ["By our own rule, a cell is partly crystallised if its cations' strongest Bragg peak is over half a perfect crystal's. Glassy ones have 0.15 to 0.4 of it, and some lie between.", "The hybrid's gaps of these glasses can miss those of real films by about 2 eV either way. Silica's is 9.9 eV against a measured 8.9 (Afanas'ev and Stesmans, 2000), and MgO's barriers on GaN are 2.3 eV for holes and 0.1 for electrons, against a measured 1.2 and 2.8 (Supardan and colleagues, 2019)."], "quench_ps": 14.1, "partly_crystallised": true, "strongest_bragg_peak_of_the_cations": 0.532, "barriers_ev": {"electrons": 0.626, "holes": 2.195}, "r2scan_gap_at_one_k_point_ev": 2.531, "largest_force_left_ev_angstrom": 0.053, "structure_from_learned_potential": {"lattice_angstrom": [[9.228, 5.328, 0.0], [-9.228, 5.328, 0.0], [0.0, 0.0, 43.699]], "sites_fractional": [["Si", 0.0012, 0.5013, 0.6277], ["Si", 0.1689, 0.835, 0.6267], ["Si", 0.0013, 1.0, 0.6281], ["Si", 0.1685, 0.3371, 0.6268], ["Si", 0.3349, 0.6694, 0.6267], ["Si", 0.3294, 0.1672, 0.6279], ["Si", 0.503, 0.5017, 0.628], ["Si", 0.6666, 0.8319, 0.6277], ["Si", 0.5004, 0.9993, 0.6283], ["Si", 0.6674, 0.3333, 0.6279], ["Si", 0.8366, 0.6704, 0.6286], ["Si", 0.8343, 0.1671, 0.6279], ["C", 0.1677, 0.6675, 0.6128], ["C", 0.3354, 0.0026, 0.6134], ["C", 0.1651, 0.1679, 0.6128], ["C", 0.3366, 0.5027, 0.6131], ["C", 0.5015, 0.8345, 0.6128], ["C", 0.5, 0.3334, 0.6138], ["C", 0.6686, 0.667, 0.6133], ["C", 0.834, 0.9999, 0.6138], ["C", 0.667, 0.1666, 0.6135], ["C", 0.8334, 0.5015, 0.6137], ["C", 0.0018, 0.8347, 0.613], ["C", 0.0002, 0.3339, 0.613], ["Si", 0.1666, 0.6666, 0.5696], ["Si", 0.3339, 0.0007, 0.5699], ["Si", 0.1661, 0.1666, 0.5697], ["Si", 0.3341, 0.5005, 0.5696], ["Si", 0.5003, 0.8337, 0.5696], ["Si", 0.5, 0.3334, 0.57], ["Si", 0.667, 0.6666, 0.5699], ["Si", 0.8335, 0.0001, 0.57], ["Si", 0.6666, 0.1666, 0.5699], ["Si", 0.8331, 0.5004, 0.5701], ["Si", 0.0001, 0.8335, 0.5697], ["Si", 0.9997, 0.3332, 0.5697], ["C", 0.1667, 0.5, 0.5552], ["C", 0.3333, 0.8333, 0.5552], ["C", 0.1667, 1.0, 0.5552], ["C", 0.3333, 0.3333, 0.5552], ["C", 0.5, 0.6667, 0.5552], ["C", 0.5, 0.1667, 0.5552], ["C", 0.6667, 0.5, 0.5552], ["C", 0.8333, 0.8333, 0.5552], ["C", 0.6667, 1.0, 0.5552], ["C", 0.8333, 0.3333, 0.5552], ["C", 0.0, 0.6667, 0.5552], ["C", 0.0, 0.1667, 0.5552], ["Si", 0.1667, 0.5, 0.5119], ["Si", 0.3333, 0.8333, 0.5119], ["Si", 0.1667, 1.0, 0.5119], ["Si", 0.3333, 0.3333, 0.5119], ["Si", 0.5, 0.6667, 0.5119], ["Si", 0.5, 0.1667, 0.5119], ["Si", 0.6667, 0.5, 0.5119], ["Si", 0.8333, 0.8333, 0.5119], ["Si", 0.6667, 1.0, 0.5119], ["Si", 0.8333, 0.3333, 0.5119], ["Si", 0.0, 0.6667, 0.5119], ["Si", 0.0, 0.1667, 0.5119], ["C", 0.1667, 0.6667, 0.4974], ["C", 0.3333, 0.0, 0.4974], ["C", 0.1667, 0.1667, 0.4974], ["C", 0.3333, 0.5, 0.4974], ["C", 0.5, 0.8333, 0.4974], ["C", 0.5, 0.3333, 0.4974], ["C", 0.6667, 0.6667, 0.4974], ["C", 0.8333, 0.0, 0.4974], ["C", 0.6667, 0.1667, 0.4974], ["C", 0.8333, 0.5, 0.4974], ["C", 0.0, 0.8333, 0.4974], ["C", 0.0, 0.3333, 0.4974], ["Si", 0.1667, 0.6667, 0.4542], ["Si", 0.3333, 0.0, 0.4542], ["Si", 0.1667, 0.1667, 0.4542], ["Si", 0.3333, 0.5, 0.4542], ["Si", 0.5, 0.8333, 0.4542], ["Si", 0.5, 0.3333, 0.4542], ["Si", 0.6667, 0.6667, 0.4542], ["Si", 0.8333, 0.0, 0.4542], ["Si", 0.6667, 0.1667, 0.4542], ["Si", 0.8333, 0.5, 0.4542], ["Si", 0.0, 0.8333, 0.4542], ["Si", 0.0, 0.3333, 0.4542], ["C", 1.0, 0.5, 0.44], ["C", 0.1667, 0.8333, 0.44], ["C", 0.0, 0.0, 0.44], ["C", 0.1667, 0.3333, 0.44], ["C", 0.3333, 0.6667, 0.44], ["C", 0.3333, 0.1667, 0.44], ["C", 0.5, 0.5, 0.44], ["C", 0.6667, 0.8333, 0.44], ["C", 0.5, 1.0, 0.44], ["C", 0.6667, 0.3333, 0.44], ["C", 0.8333, 0.6667, 0.44], ["C", 0.8333, 0.1667, 0.44], ["Si", 1.0, 0.5, 0.3966], ["Si", 0.1667, 0.8333, 0.3966], ["Si", 0.0, 0.0, 0.3966], ["Si", 0.1667, 0.3333, 0.3966], ["Si", 0.3333, 0.6667, 0.3966], ["Si", 0.3333, 0.1667, 0.3966], ["Si", 0.5, 0.5, 0.3966], ["Si", 0.6667, 0.8333, 0.3966], ["Si", 0.5, 1.0, 0.3966], ["Si", 0.6667, 0.3333, 0.3966], ["Si", 0.8333, 0.6667, 0.3966], ["Si", 0.8333, 0.1667, 0.3966], ["C", 0.1667, 0.6667, 0.3822], ["C", 0.3333, 0.0, 0.3822], ["C", 0.1667, 0.1667, 0.3822], ["C", 0.3333, 0.5, 0.3822], ["C", 0.5, 0.8333, 0.3822], ["C", 0.5, 0.3333, 0.3822], ["C", 0.6667, 0.6667, 0.3822], ["C", 0.8333, 0.0, 0.3822], ["C", 0.6667, 0.1667, 0.3822], ["C", 0.8333, 0.5, 0.3822], ["C", 0.0, 0.8333, 0.3822], ["C", 0.0, 0.3333, 0.3822], ["H", 0.1667, 0.6667, 0.3577], ["H", 0.3333, 0.0, 0.3577], ["H", 0.1667, 0.1667, 0.3577], ["H", 0.3333, 0.5, 0.3577], ["H", 0.5, 0.8333, 0.3577], ["H", 0.5, 0.3333, 0.3577], ["H", 0.6667, 0.6667, 0.3577], ["H", 0.8333, 0.0, 0.3577], ["H", 0.6667, 0.1667, 0.3577], ["H", 0.8333, 0.5, 0.3577], ["H", 0.0, 0.8333, 0.3577], ["H", 0.0, 0.3333, 0.3577], ["Si", 0.0008, 0.5006, 0.0008], ["Si", 0.1673, 0.8338, 0.9997], ["Si", 0.9997, 0.0024, 0.9993], ["Si", 0.1688, 0.3348, 0.9991], ["Si", 0.3338, 0.6662, 0.9997], ["Si", 0.3295, 0.1661, 0.9998], ["Si", 0.5009, 0.5028, 0.9993], ["Si", 0.6684, 0.8341, 0.9993], ["Si", 0.5003, 0.0006, 0.9992], ["Si", 0.6639, 0.3314, 0.0004], ["Si", 0.8339, 0.667, 0.0001], ["Si", 0.8338, 0.1711, 0.9997], ["C", 0.1677, 0.6679, 0.0144], ["C", 0.333, 0.0005, 0.0139], ["C", 0.1651, 0.1672, 0.0142], ["C", 0.3343, 0.5007, 0.0142], ["C", 0.5007, 0.8337, 0.0133], ["C", 0.498, 0.3338, 0.0137], ["C", 0.6681, 0.6675, 0.0142], ["C", 0.8336, 0.002, 0.0138], ["C", 0.6655, 0.167, 0.0146], ["C", 0.8321, 0.4992, 0.0141], ["C", 0.0001, 0.8348, 0.0137], ["C", 0.0026, 0.3354, 0.0141], ["Si", 0.1671, 0.667, 0.0576], ["Si", 0.3333, 0.0001, 0.0573], ["Si", 0.1662, 0.1667, 0.0575], ["Si", 0.3334, 0.5, 0.0574], ["Si", 0.5002, 0.8335, 0.0571], ["Si", 0.4995, 0.3334, 0.0574], ["Si", 0.6669, 0.6669, 0.0575], ["Si", 0.8334, 0.0003, 0.0572], ["Si", 0.6663, 0.1666, 0.0576], ["Si", 0.8329, 0.4997, 0.0576], ["Si", 1.0, 0.8338, 0.0573], ["Si", 0.0007, 0.3336, 0.0575], ["C", 0.1667, 0.5, 0.0719], ["C", 0.3333, 0.8333, 0.0719], ["C", 0.1667, 1.0, 0.0719], ["C", 0.3333, 0.3333, 0.0719], ["C", 0.5, 0.6667, 0.0719], ["C", 0.5, 0.1667, 0.0719], ["C", 0.6667, 0.5, 0.0719], ["C", 0.8333, 0.8333, 0.0719], ["C", 0.6667, 1.0, 0.0719], ["C", 0.8333, 0.3333, 0.0719], ["C", 0.0, 0.6667, 0.0719], ["C", 0.0, 0.1667, 0.0719], ["Si", 0.1667, 0.5, 0.1152], ["Si", 0.3333, 0.8333, 0.1152], ["Si", 0.1667, 1.0, 0.1152], ["Si", 0.3333, 0.3333, 0.1152], ["Si", 0.5, 0.6667, 0.1152], ["Si", 0.5, 0.1667, 0.1152], ["Si", 0.6667, 0.5, 0.1152], ["Si", 0.8333, 0.8333, 0.1152], ["Si", 0.6667, 1.0, 0.1152], ["Si", 0.8333, 0.3333, 0.1152], ["Si", 0.0, 0.6667, 0.1152], ["Si", 0.0, 0.1667, 0.1152], ["C", 0.1667, 0.6667, 0.1297], ["C", 0.3333, 0.0, 0.1297], ["C", 0.1667, 0.1667, 0.1297], ["C", 0.3333, 0.5, 0.1297], ["C", 0.5, 0.8333, 0.1297], ["C", 0.5, 0.3333, 0.1297], ["C", 0.6667, 0.6667, 0.1297], ["C", 0.8333, 0.0, 0.1297], ["C", 0.6667, 0.1667, 0.1297], ["C", 0.8333, 0.5, 0.1297], ["C", 0.0, 0.8333, 0.1297], ["C", 0.0, 0.3333, 0.1297], ["Si", 0.1667, 0.6667, 0.1729], ["Si", 0.3333, 0.0, 0.1729], ["Si", 0.1667, 0.1667, 0.1729], ["Si", 0.3333, 0.5, 0.1729], ["Si", 0.5, 0.8333, 0.1729], ["Si", 0.5, 0.3333, 0.1729], ["Si", 0.6667, 0.6667, 0.1729], ["Si", 0.8333, 0.0, 0.1729], ["Si", 0.6667, 0.1667, 0.1729], ["Si", 0.8333, 0.5, 0.1729], ["Si", 0.0, 0.8333, 0.1729], ["Si", 0.0, 0.3333, 0.1729], ["C", 1.0, 0.5, 0.1871], ["C", 0.1667, 0.8333, 0.1871], ["C", 0.0, 0.0, 0.1871], ["C", 0.1667, 0.3333, 0.1871], ["C", 0.3333, 0.6667, 0.1871], ["C", 0.3333, 0.1667, 0.1871], ["C", 0.5, 0.5, 0.1871], ["C", 0.6667, 0.8333, 0.1871], ["C", 0.5, 1.0, 0.1871], ["C", 0.6667, 0.3333, 0.1871], ["C", 0.8333, 0.6667, 0.1871], ["C", 0.8333, 0.1667, 0.1871], ["Si", 1.0, 0.5, 0.2305], ["Si", 0.1667, 0.8333, 0.2305], ["Si", 0.0, 0.0, 0.2305], ["Si", 0.1667, 0.3333, 0.2305], ["Si", 0.3333, 0.6667, 0.2305], ["Si", 0.3333, 0.1667, 0.2305], ["Si", 0.5, 0.5, 0.2305], ["Si", 0.6667, 0.8333, 0.2305], ["Si", 0.5, 1.0, 0.2305], ["Si", 0.6667, 0.3333, 0.2305], ["Si", 0.8333, 0.6667, 0.2305], ["Si", 0.8333, 0.1667, 0.2305], ["C", 0.1667, 0.6667, 0.2449], ["C", 0.3333, 0.0, 0.2449], ["C", 0.1667, 0.1667, 0.2449], ["C", 0.3333, 0.5, 0.2449], ["C", 0.5, 0.8333, 0.2449], ["C", 0.5, 0.3333, 0.2449], ["C", 0.6667, 0.6667, 0.2449], ["C", 0.8333, 0.0, 0.2449], ["C", 0.6667, 0.1667, 0.2449], ["C", 0.8333, 0.5, 0.2449], ["C", 0.0, 0.8333, 0.2449], ["C", 0.0, 0.3333, 0.2449], ["H", 0.1667, 0.6667, 0.2694], ["H", 0.3333, 0.0, 0.2694], ["H", 0.1667, 0.1667, 0.2694], ["H", 0.3333, 0.5, 0.2694], ["H", 0.5, 0.8333, 0.2694], ["H", 0.5, 0.3333, 0.2694], ["H", 0.6667, 0.6667, 0.2694], ["H", 0.8333, 0.0, 0.2694], ["H", 0.6667, 0.1667, 0.2694], ["H", 0.8333, 0.5, 0.2694], ["H", 0.0, 0.8333, 0.2694], ["H", 0.0, 0.3333, 0.2694], ["Sc", 0.1594, 0.1771, 0.9296], ["Sc", 0.4129, 0.9218, 0.8156], ["O", 0.6663, 0.3279, 0.6662], ["O", 0.418, 0.0871, 0.786], ["Sc", 0.6835, 0.1852, 0.8753], ["O", 0.507, 0.5049, 0.6662], ["O", 0.6166, 0.4495, 0.7847], ["O", 0.5804, 0.9557, 0.7854], ["Sc", 0.4836, 0.1578, 0.9394], ["Sc", 0.3399, 0.5182, 0.6917], ["Sc", 0.2911, 0.0772, 0.8684], ["O", 0.4193, 0.754, 0.8382], ["Y", 0.5303, 0.762, 0.7585], ["Sc", 0.5659, 0.2668, 0.8112], ["Sc", 0.1164, 0.6343, 0.7519], ["O", 0.1805, 0.5157, 0.9077], ["O", 0.7271, 0.172, 0.7223], ["O", 0.3239, 0.3325, 0.9068], ["Sc", 0.4725, 0.4355, 0.7533], ["O", 0.6262, 0.4522, 0.7219], ["O", 0.732, 0.4348, 0.8407], ["O", 0.6767, 0.8313, 0.9619], ["O", 0.5901, 0.6161, 0.8466], ["O", 0.9954, 0.1637, 0.9006], ["Sc", 0.8857, 0.2589, 0.7545], ["O", 0.3242, 0.1637, 0.962], ["O", 0.0893, 0.9315, 0.7848], ["O", 0.5, 0.1903, 0.894], ["O", 0.1523, 0.0029, 0.9054], ["O", 0.5002, 0.0088, 0.9619], ["O", 0.6567, 0.3273, 0.9621], ["O", 0.0651, 0.4326, 0.7818], ["Sc", 0.8265, 0.4679, 0.9345], ["O", 0.8278, 0.167, 0.6659], ["O", 0.1955, 0.3985, 0.8422], ["O", 0.7335, 0.8843, 0.7233], ["O", 0.4976, 0.9837, 0.666], ["O", 0.5064, 0.5175, 0.9618], ["O", 0.9986, 0.5068, 0.9631], ["Sc", 0.5514, 0.0844, 0.7511], ["O", 0.1704, 0.8039, 0.7243], ["Sc", 0.7274, 0.631, 0.8156], ["Sc", 0.905, 0.4234, 0.814], ["Sc", 0.2248, 0.2518, 0.8206], ["O", 0.8668, 0.7254, 0.7267], ["O", 0.9955, 0.4949, 0.6647], ["O", 0.5787, 0.1034, 0.8361], ["Sc", 0.1239, 0.1791, 0.6944], ["O", 0.7383, 0.2636, 0.7853], ["O", 0.3347, 0.6731, 0.6648], ["Y", 0.7935, 0.0229, 0.9296], ["Sc", 0.3388, 0.5032, 0.9314], ["O", 0.8714, 0.2515, 0.8438], ["O", 0.9169, 0.464, 0.7323], ["Sc", 0.0134, 0.843, 0.9332], ["O", 0.4049, 0.2661, 0.8395], ["O", 0.6454, 0.9999, 0.8936], ["O", 0.3722, 0.5417, 0.7815], ["Sc", 0.0834, 0.7894, 0.8149], ["Y", 0.9028, 0.9238, 0.7584], ["Sc", 0.4862, 0.294, 0.693], ["Sc", 0.042, 0.3554, 0.8775], ["O", 0.1823, 0.335, 0.9616], ["O", 0.2553, 0.9131, 0.8432], ["O", 0.2383, 0.742, 0.7913], ["O", 0.8558, 0.3711, 0.8974], ["O", 0.3147, 0.3382, 0.7169], ["O", 0.8445, 0.6882, 0.6662], ["Sc", 0.6741, 0.6697, 0.9333], ["O", 0.4868, 0.9015, 0.7246], ["O", 0.0927, 0.0181, 0.7238], ["O", 0.1614, 0.8249, 0.9619], ["O", 0.0053, 0.0059, 0.9612], ["O", 0.8996, 0.1102, 0.7817], ["O", 0.1784, 0.3487, 0.6644], ["Sc", 0.2572, 0.5808, 0.8171], ["O", 0.8331, 0.1804, 0.9632], ["O", 0.0062, 0.6682, 0.912], ["O", 0.0094, 0.9992, 0.6658], ["Sc", 0.7572, 0.073, 0.815], ["O", 0.0307, 0.2577, 0.7249], ["Sc", 0.0307, 0.8384, 0.6954], ["O", 0.8395, 0.8448, 0.9091], ["Sc", 0.5768, 0.7838, 0.8664], ["O", 0.9161, 0.7523, 0.8462], ["O", 0.7687, 0.9301, 0.8448], ["O", 0.714, 0.5284, 0.9061], ["Sc", 0.1957, 0.3931, 0.7529], ["O", 0.1201, 0.0832, 0.8468], ["Sc", 0.6917, 0.6885, 0.6975], ["Sc", 0.8461, 0.3484, 0.6905], ["O", 0.2416, 0.5773, 0.7273], ["O", 0.2709, 0.2579, 0.7746], ["Sc", 0.8962, 0.5765, 0.8717], ["O", 0.4298, 0.1487, 0.7271], ["O", 0.5141, 0.6383, 0.9042], ["O", 0.0479, 0.5651, 0.8443], ["O", 0.9276, 0.6099, 0.7886], ["Sc", 0.672, 0.9899, 0.6942], ["Sc", 0.9381, 0.9482, 0.8676], ["Sc", 0.1605, 0.6502, 0.9361], ["O", 0.3234, 0.6552, 0.9621], ["Sc", 0.3223, 0.8224, 0.6936], ["O", 0.7144, 0.7472, 0.7817], ["Sc", 0.7935, 0.5389, 0.7505], ["Sc", 0.2522, 0.0675, 0.7564], ["O", 0.5081, 0.6088, 0.7231], ["Y", 0.5185, 0.4328, 0.8774], ["O", 0.8361, 0.6644, 0.9618], ["O", 0.1751, 0.837, 0.6643], ["O", 0.6643, 0.8274, 0.6653], ["O", 0.3178, 0.1727, 0.6652]]}, "structure_after_r2scan": {"lattice_angstrom": [[9.228, 5.328, 0.0], [-9.228, 5.328, 0.0], [0.0, 0.0, 43.699]], "sites_fractional": [["Si", 0.9992, 0.4998, 0.6276], ["Si", 0.1673, 0.8339, 0.6263], ["Si", 0.0, 0.999, 0.6278], ["Si", 0.1668, 0.3356, 0.6267], ["Si", 0.3332, 0.6683, 0.6266], ["Si", 0.3282, 0.166, 0.6277], ["Si", 0.5016, 0.5007, 0.6278], ["Si", 0.6651, 0.831, 0.6274], ["Si", 0.4991, 0.9982, 0.628], ["Si", 0.6659, 0.3323, 0.6277], ["Si", 0.8351, 0.6694, 0.6282], ["Si", 0.8326, 0.166, 0.6277], ["C", 0.166, 0.6663, 0.6128], ["C", 0.3341, 0.0017, 0.6133], ["C", 0.1642, 0.167, 0.6128], ["C", 0.335, 0.5017, 0.6131], ["C", 0.5001, 0.8334, 0.6127], ["C", 0.4989, 0.3325, 0.6138], ["C", 0.6672, 0.6662, 0.6132], ["C", 0.8327, 0.999, 0.6137], ["C", 0.6658, 0.1659, 0.6135], ["C", 0.832, 0.5006, 0.6136], ["C", 0.0007, 0.8338, 0.6128], ["C", 0.999, 0.3329, 0.613], ["Si", 0.1663, 0.6663, 0.5696], ["Si", 0.3338, 0.0006, 0.5698], ["Si", 0.1659, 0.1664, 0.5697], ["Si", 0.3339, 0.5004, 0.5697], ["Si", 0.5001, 0.8334, 0.5696], ["Si", 0.4999, 0.3332, 0.57], ["Si", 0.6667, 0.6664, 0.5698], ["Si", 0.8333, 0.9999, 0.57], ["Si", 0.6663, 0.1663, 0.5699], ["Si", 0.8329, 0.5002, 0.57], ["Si", 0.9999, 0.8333, 0.5697], ["Si", 0.9995, 0.3329, 0.5697], ["C", 0.1667, 0.5, 0.5552], ["C", 0.3333, 0.8333, 0.5552], ["C", 0.1667, 1.0, 0.5552], ["C", 0.3333, 0.3333, 0.5552], ["C", 0.5, 0.6667, 0.5552], ["C", 0.5, 0.1667, 0.5552], ["C", 0.6667, 0.5, 0.5552], ["C", 0.8333, 0.8333, 0.5552], ["C", 0.6667, 1.0, 0.5552], ["C", 0.8333, 0.3333, 0.5552], ["C", 0.0, 0.6667, 0.5552], ["C", 0.0, 0.1667, 0.5552], ["Si", 0.1667, 0.5, 0.5119], ["Si", 0.3333, 0.8333, 0.5119], ["Si", 0.1667, 1.0, 0.5119], ["Si", 0.3333, 0.3333, 0.5119], ["Si", 0.5, 0.6667, 0.5119], ["Si", 0.5, 0.1667, 0.5119], ["Si", 0.6667, 0.5, 0.5119], ["Si", 0.8333, 0.8333, 0.5119], ["Si", 0.6667, 1.0, 0.5119], ["Si", 0.8333, 0.3333, 0.5119], ["Si", 0.0, 0.6667, 0.5119], ["Si", 0.0, 0.1667, 0.5119], ["C", 0.1667, 0.6667, 0.4974], ["C", 0.3333, 0.0, 0.4974], ["C", 0.1667, 0.1667, 0.4974], ["C", 0.3333, 0.5, 0.4974], ["C", 0.5, 0.8333, 0.4974], ["C", 0.5, 0.3333, 0.4974], ["C", 0.6667, 0.6667, 0.4974], ["C", 0.8333, 0.0, 0.4974], ["C", 0.6667, 0.1667, 0.4974], ["C", 0.8333, 0.5, 0.4974], ["C", 0.0, 0.8333, 0.4974], ["C", 0.0, 0.3333, 0.4974], ["Si", 0.1667, 0.6667, 0.4542], ["Si", 0.3333, 0.0, 0.4542], ["Si", 0.1667, 0.1667, 0.4542], ["Si", 0.3333, 0.5, 0.4542], ["Si", 0.5, 0.8333, 0.4542], ["Si", 0.5, 0.3333, 0.4542], ["Si", 0.6667, 0.6667, 0.4542], ["Si", 0.8333, 0.0, 0.4542], ["Si", 0.6667, 0.1667, 0.4542], ["Si", 0.8333, 0.5, 0.4542], ["Si", 0.0, 0.8333, 0.4542], ["Si", 0.0, 0.3333, 0.4542], ["C", 1.0, 0.5, 0.44], ["C", 0.1667, 0.8333, 0.44], ["C", 0.0, 0.0, 0.44], ["C", 0.1667, 0.3333, 0.44], ["C", 0.3333, 0.6667, 0.44], ["C", 0.3333, 0.1667, 0.44], ["C", 0.5, 0.5, 0.44], ["C", 0.6667, 0.8333, 0.44], ["C", 0.5, 1.0, 0.44], ["C", 0.6667, 0.3333, 0.44], ["C", 0.8333, 0.6667, 0.44], ["C", 0.8333, 0.1667, 0.44], ["Si", 1.0, 0.5, 0.3966], ["Si", 0.1667, 0.8333, 0.3966], ["Si", 0.0, 0.0, 0.3966], ["Si", 0.1667, 0.3333, 0.3966], ["Si", 0.3333, 0.6667, 0.3966], ["Si", 0.3333, 0.1667, 0.3966], ["Si", 0.5, 0.5, 0.3966], ["Si", 0.6667, 0.8333, 0.3966], ["Si", 0.5, 1.0, 0.3966], ["Si", 0.6667, 0.3333, 0.3966], ["Si", 0.8333, 0.6667, 0.3966], ["Si", 0.8333, 0.1667, 0.3966], ["C", 0.1667, 0.6667, 0.3822], ["C", 0.3333, 0.0, 0.3822], ["C", 0.1667, 0.1667, 0.3822], ["C", 0.3333, 0.5, 0.3822], ["C", 0.5, 0.8333, 0.3822], ["C", 0.5, 0.3333, 0.3822], ["C", 0.6667, 0.6667, 0.3822], ["C", 0.8333, 0.0, 0.3822], ["C", 0.6667, 0.1667, 0.3822], ["C", 0.8333, 0.5, 0.3822], ["C", 0.0, 0.8333, 0.3822], ["C", 0.0, 0.3333, 0.3822], ["H", 0.1667, 0.6667, 0.3577], ["H", 0.3333, 0.0, 0.3577], ["H", 0.1667, 0.1667, 0.3577], ["H", 0.3333, 0.5, 0.3577], ["H", 0.5, 0.8333, 0.3577], ["H", 0.5, 0.3333, 0.3577], ["H", 0.6667, 0.6667, 0.3577], ["H", 0.8333, 0.0, 0.3577], ["H", 0.6667, 0.1667, 0.3577], ["H", 0.8333, 0.5, 0.3577], ["H", 0.0, 0.8333, 0.3577], ["H", 0.0, 0.3333, 0.3577], ["Si", 0.0009, 0.499, 0.0007], ["Si", 0.1676, 0.8323, 0.9996], ["Si", 0.9995, 0.0009, 0.9993], ["Si", 0.1686, 0.3332, 0.9991], ["Si", 0.3337, 0.6647, 0.9996], ["Si", 0.3295, 0.1647, 0.0], ["Si", 0.5007, 0.5012, 0.9994], ["Si", 0.6681, 0.8325, 0.9992], ["Si", 0.5002, 0.9997, 0.9991], ["Si", 0.6637, 0.33, 0.0004], ["Si", 0.8338, 0.6652, 1.0], ["Si", 0.8334, 0.1695, 0.9995], ["C", 0.1676, 0.6665, 0.0143], ["C", 0.3329, 0.9992, 0.0139], ["C", 0.165, 0.1658, 0.0141], ["C", 0.3341, 0.4995, 0.0141], ["C", 0.5006, 0.8326, 0.0131], ["C", 0.4981, 0.3327, 0.0137], ["C", 0.668, 0.6662, 0.0141], ["C", 0.8334, 0.0007, 0.0136], ["C", 0.6657, 0.1659, 0.0145], ["C", 0.8322, 0.4979, 0.0139], ["C", 0.0003, 0.8334, 0.0135], ["C", 0.0023, 0.3338, 0.014], ["Si", 0.1671, 0.6667, 0.0575], ["Si", 0.3332, 0.9997, 0.0573], ["Si", 0.1661, 0.1664, 0.0574], ["Si", 0.3333, 0.4998, 0.0573], ["Si", 0.5001, 0.8333, 0.057], ["Si", 0.4994, 0.3332, 0.0573], ["Si", 0.6668, 0.6666, 0.0574], ["Si", 0.8333, 0.0001, 0.0571], ["Si", 0.6663, 0.1663, 0.0575], ["Si", 0.8328, 0.4993, 0.0575], ["Si", 1.0, 0.8335, 0.0572], ["Si", 0.0007, 0.3334, 0.0573], ["C", 0.1667, 0.5, 0.0719], ["C", 0.3333, 0.8333, 0.0719], ["C", 0.1667, 1.0, 0.0719], ["C", 0.3333, 0.3333, 0.0719], ["C", 0.5, 0.6667, 0.0719], ["C", 0.5, 0.1667, 0.0719], ["C", 0.6667, 0.5, 0.0719], ["C", 0.8333, 0.8333, 0.0719], ["C", 0.6667, 1.0, 0.0719], ["C", 0.8333, 0.3333, 0.0719], ["C", 0.0, 0.6667, 0.0719], ["C", 0.0, 0.1667, 0.0719], ["Si", 0.1667, 0.5, 0.1152], ["Si", 0.3333, 0.8333, 0.1152], ["Si", 0.1667, 1.0, 0.1152], ["Si", 0.3333, 0.3333, 0.1152], ["Si", 0.5, 0.6667, 0.1152], ["Si", 0.5, 0.1667, 0.1152], ["Si", 0.6667, 0.5, 0.1152], ["Si", 0.8333, 0.8333, 0.1152], ["Si", 0.6667, 1.0, 0.1152], ["Si", 0.8333, 0.3333, 0.1152], ["Si", 0.0, 0.6667, 0.1152], ["Si", 0.0, 0.1667, 0.1152], ["C", 0.1667, 0.6667, 0.1297], ["C", 0.3333, 0.0, 0.1297], ["C", 0.1667, 0.1667, 0.1297], ["C", 0.3333, 0.5, 0.1297], ["C", 0.5, 0.8333, 0.1297], ["C", 0.5, 0.3333, 0.1297], ["C", 0.6667, 0.6667, 0.1297], ["C", 0.8333, 0.0, 0.1297], ["C", 0.6667, 0.1667, 0.1297], ["C", 0.8333, 0.5, 0.1297], ["C", 0.0, 0.8333, 0.1297], ["C", 0.0, 0.3333, 0.1297], ["Si", 0.1667, 0.6667, 0.1729], ["Si", 0.3333, 0.0, 0.1729], ["Si", 0.1667, 0.1667, 0.1729], ["Si", 0.3333, 0.5, 0.1729], ["Si", 0.5, 0.8333, 0.1729], ["Si", 0.5, 0.3333, 0.1729], ["Si", 0.6667, 0.6667, 0.1729], ["Si", 0.8333, 0.0, 0.1729], ["Si", 0.6667, 0.1667, 0.1729], ["Si", 0.8333, 0.5, 0.1729], ["Si", 0.0, 0.8333, 0.1729], ["Si", 0.0, 0.3333, 0.1729], ["C", 1.0, 0.5, 0.1871], ["C", 0.1667, 0.8333, 0.1871], ["C", 0.0, 0.0, 0.1871], ["C", 0.1667, 0.3333, 0.1871], ["C", 0.3333, 0.6667, 0.1871], ["C", 0.3333, 0.1667, 0.1871], ["C", 0.5, 0.5, 0.1871], ["C", 0.6667, 0.8333, 0.1871], ["C", 0.5, 1.0, 0.1871], ["C", 0.6667, 0.3333, 0.1871], ["C", 0.8333, 0.6667, 0.1871], ["C", 0.8333, 0.1667, 0.1871], ["Si", 1.0, 0.5, 0.2305], ["Si", 0.1667, 0.8333, 0.2305], ["Si", 0.0, 0.0, 0.2305], ["Si", 0.1667, 0.3333, 0.2305], ["Si", 0.3333, 0.6667, 0.2305], ["Si", 0.3333, 0.1667, 0.2305], ["Si", 0.5, 0.5, 0.2305], ["Si", 0.6667, 0.8333, 0.2305], ["Si", 0.5, 1.0, 0.2305], ["Si", 0.6667, 0.3333, 0.2305], ["Si", 0.8333, 0.6667, 0.2305], ["Si", 0.8333, 0.1667, 0.2305], ["C", 0.1667, 0.6667, 0.2449], ["C", 0.3333, 0.0, 0.2449], ["C", 0.1667, 0.1667, 0.2449], ["C", 0.3333, 0.5, 0.2449], ["C", 0.5, 0.8333, 0.2449], ["C", 0.5, 0.3333, 0.2449], ["C", 0.6667, 0.6667, 0.2449], ["C", 0.8333, 0.0, 0.2449], ["C", 0.6667, 0.1667, 0.2449], ["C", 0.8333, 0.5, 0.2449], ["C", 0.0, 0.8333, 0.2449], ["C", 0.0, 0.3333, 0.2449], ["H", 0.1667, 0.6667, 0.2694], ["H", 0.3333, 0.0, 0.2694], ["H", 0.1667, 0.1667, 0.2694], ["H", 0.3333, 0.5, 0.2694], ["H", 0.5, 0.8333, 0.2694], ["H", 0.5, 0.3333, 0.2694], ["H", 0.6667, 0.6667, 0.2694], ["H", 0.8333, 0.0, 0.2694], ["H", 0.6667, 0.1667, 0.2694], ["H", 0.8333, 0.5, 0.2694], ["H", 0.0, 0.8333, 0.2694], ["H", 0.0, 0.3333, 0.2694], ["Sc", 0.1592, 0.1733, 0.9301], ["Sc", 0.4101, 0.9149, 0.8158], ["O", 0.664, 0.3266, 0.666], ["O", 0.4143, 0.0803, 0.7861], ["Sc", 0.6826, 0.178, 0.8755], ["O", 0.5045, 0.5027, 0.6661], ["O", 0.6125, 0.4392, 0.7845], ["O", 0.5771, 0.9492, 0.7853], ["Sc", 0.4825, 0.1573, 0.9396], ["Sc", 0.3359, 0.5148, 0.6915], ["Sc", 0.2901, 0.0722, 0.8688], ["O", 0.4183, 0.7483, 0.8382], ["Y", 0.5295, 0.7579, 0.7582], ["Sc", 0.5629, 0.2591, 0.8115], ["Sc", 0.1133, 0.6292, 0.7516], ["O", 0.1805, 0.5124, 0.9076], ["O", 0.7229, 0.169, 0.7222], ["O", 0.3238, 0.3275, 0.907], ["Sc", 0.47, 0.4335, 0.7537], ["O", 0.6233, 0.4506, 0.7219], ["O", 0.7305, 0.429, 0.8405], ["O", 0.6772, 0.8283, 0.9617], ["O", 0.5875, 0.6091, 0.8459], ["O", 0.9958, 0.159, 0.9004], ["Sc", 0.8819, 0.2545, 0.7543], ["O", 0.3238, 0.1617, 0.9621], ["O", 0.0853, 0.9235, 0.7846], ["O", 0.5003, 0.1855, 0.8939], ["O", 0.1538, 0.9987, 0.9059], ["O", 0.4994, 0.0089, 0.9617], ["O", 0.6557, 0.3253, 0.962], ["O", 0.0609, 0.4272, 0.7815], ["Sc", 0.8274, 0.4637, 0.9348], ["O", 0.8254, 0.1655, 0.6657], ["O", 0.1929, 0.3918, 0.842], ["O", 0.7301, 0.8816, 0.7232], ["O", 0.4959, 0.9833, 0.6658], ["O", 0.5059, 0.5143, 0.9617], ["O", 0.9999, 0.5048, 0.9629], ["Sc", 0.5474, 0.0787, 0.7509], ["O", 0.1669, 0.7986, 0.7238], ["Sc", 0.7262, 0.6218, 0.8155], ["Sc", 0.9023, 0.4172, 0.8141], ["Sc", 0.2232, 0.2451, 0.8208], ["O", 0.8643, 0.7237, 0.726], ["O", 0.9919, 0.4924, 0.6646], ["O", 0.5766, 0.0964, 0.8362], ["Sc", 0.1222, 0.1757, 0.6941], ["O", 0.7353, 0.2547, 0.7859], ["O", 0.3326, 0.6715, 0.6647], ["Y", 0.7951, 0.0189, 0.93], ["Sc", 0.3385, 0.4993, 0.9317], ["O", 0.8695, 0.2458, 0.8439], ["O", 0.9119, 0.4608, 0.7325], ["Sc", 0.013, 0.839, 0.9337], ["O", 0.4031, 0.2599, 0.8397], ["O", 0.6474, 0.9923, 0.8931], ["O", 0.369, 0.5374, 0.7811], ["Sc", 0.0811, 0.7838, 0.8151], ["Y", 0.9001, 0.9189, 0.7579], ["Sc", 0.4837, 0.2921, 0.693], ["Sc", 0.0414, 0.3508, 0.8777], ["O", 0.1822, 0.3322, 0.9615], ["O", 0.2537, 0.9079, 0.8434], ["O", 0.2348, 0.7361, 0.7915], ["O", 0.8545, 0.3657, 0.8973], ["O", 0.3125, 0.3357, 0.7169], ["O", 0.842, 0.6864, 0.6658], ["Sc", 0.6738, 0.6651, 0.9336], ["O", 0.4836, 0.8968, 0.7242], ["O", 0.0912, 0.0145, 0.7237], ["O", 0.1618, 0.8224, 0.9618], ["O", 0.0035, 0.0029, 0.9609], ["O", 0.8944, 0.1035, 0.7812], ["O", 0.1757, 0.3453, 0.6643], ["Sc", 0.2555, 0.5753, 0.8171], ["O", 0.8325, 0.1775, 0.9628], ["O", 0.0054, 0.6637, 0.912], ["O", 0.0078, 0.9975, 0.6656], ["Sc", 0.7542, 0.0683, 0.8148], ["O", 0.0269, 0.252, 0.7247], ["Sc", 0.0279, 0.8352, 0.6948], ["O", 0.839, 0.8397, 0.9089], ["Sc", 0.5766, 0.7774, 0.8662], ["O", 0.9136, 0.7455, 0.8462], ["O", 0.7673, 0.9227, 0.8438], ["O", 0.7142, 0.5232, 0.906], ["Sc", 0.1909, 0.3857, 0.7529], ["O", 0.1185, 0.0759, 0.8468], ["Sc", 0.6883, 0.6862, 0.6969], ["Sc", 0.8428, 0.3468, 0.6903], ["O", 0.2365, 0.5692, 0.7274], ["O", 0.2672, 0.252, 0.7745], ["Sc", 0.8948, 0.5709, 0.8721], ["O", 0.4266, 0.1454, 0.7272], ["O", 0.5142, 0.6318, 0.9039], ["O", 0.046, 0.5585, 0.8442], ["O", 0.9231, 0.6034, 0.7891], ["Sc", 0.6691, 0.9877, 0.6937], ["Sc", 0.9352, 0.9412, 0.8675], ["Sc", 0.162, 0.6488, 0.936], ["O", 0.3235, 0.6528, 0.9618], ["Sc", 0.3205, 0.8224, 0.6928], ["O", 0.7128, 0.7321, 0.78], ["Sc", 0.7907, 0.5397, 0.7505], ["Sc", 0.2487, 0.0619, 0.7566], ["O", 0.505, 0.6058, 0.7226], ["Y", 0.5178, 0.4283, 0.8775], ["O", 0.8362, 0.6609, 0.9616], ["O", 0.1731, 0.8353, 0.6639], ["O", 0.6613, 0.8256, 0.665], ["O", 0.3167, 0.1711, 0.6651]]}, "definitions": "The barrier for holes is the channel's valence edge less the insulator's, and that for electrons is the insulator's conduction edge less the channel's. By our own rule, the glass's valence edge passes over one filled level for every 20 anions, which in oxides usually puts it 0.2 to 0.7 eV under the highest, and with nitrogen can put it further. Its conduction edge passes over up to as many empty levels that are spread over fewer than ten atoms.", "run_times": ["r²SCAN and HSE06 on the channel's crystal (8 atoms): 8 s on 16 vCPUs (Intel Xeon).", "melt, quench and vibrations of the glass with PET-MAD, 6 runs (105 atoms): 2,386 to 2,603 s each on 4 vCPUs (AMD EPYC).", "r²SCAN relaxation of the glass in the DFT code, 6 runs (105 atoms): 114 to 541 s each on 16 vCPUs (AMD EPYC, Intel Xeon).", "levels of the glass in the DFT code, once with HSE06 and twice with dielectric-dependent PBE0, 6 runs (105 atoms): 215 to 831 s each on 16 vCPUs (AMD EPYC, Intel Xeon).", "melt and quench of the insulator on the channel with PET-MAD, 10 runs (280 atoms): 1,102 to 3,342 s each on 16 vCPUs (AMD EPYC).", "r²SCAN relaxation of the stack in the DFT code, 10 runs (376 atoms): 159 to 550 s each on 16 vCPUs (AMD EPYC, Intel Xeon)."]}